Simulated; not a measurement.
{"formula": "RbK2MgCl5", "space_group": "Immm", "property": "band gap", "method": {"name": "HSE06, without phonons or spin–orbit coupling, but for the values that name the coupling", "program": "dft"}, "notes": ["Coordinates of k are in the reciprocal axes of the conventional cell."], "structure": {"cell": {"a": 4.833, "b": 7.239, "c": 14.57}, "sites": [["Rb", "2a", 0, 0, 0], ["K", "4j", 0.5, 0, 0.2913], ["Mg", "2c", 0.5, 0.5, 0], ["Cl", "2d", 0.5, 0, 0.5], ["Cl", "8l", 0, 0.2428, 0.3758]], "relaxed_in": "r²SCAN+rVV10", "starting_structure": "a calculated one from the Alexandria database"}, "values": {"band_gap_eV": 6.11, "gap_type": "indirect, but nearly direct", "valence_top_at": "zone-boundary point k = (0, 0, 1)", "conduction_bottom_at": "Γ", "least_direct_gap_eV": 6.14, "least_direct_gap_at": "Γ", "band_gap_with_spin_orbit_eV": 6.11}, "ground_state": {"method": "r²SCAN+rVV10", "program": "dft", "energy_above_hull_meV_per_atom": 16, "band_gap_eV": 5.33, "magnetic_order": "none"}, "notes_on_the_results": {"notes": ["Spin–orbit coupling doesn't change the gap in r²SCAN on this structure, and so is taken not to change HSE06's."], "on_the_method": {"known_error": "In our tests on 19 halides to which it gave over 6 eV, HSE06 was 2 eV narrower than the measured gap on average."}}, "run_times": {"this_property": ["HSE06 single point with band energies (9 atoms, 32 k-points, bands at 3 k-points): 13 s on 16 vCPUs (Intel Xeon).", "r²SCAN single point, 2 runs (9 atoms): 4 s (48 k-points) and 8 s (144 k-points) on 4 vCPUs (AMD EPYC).", "r²SCAN single point with band energies, 2 runs (9 atoms, 48 k-points): 7 s (bands at 13 k-points) and 8 s (bands at 42 k-points) on 4 vCPUs (AMD EPYC).", "r²SCAN+SOC single point with band energies (9 atoms, 48 k-points, with a search for the band edges over many further k-points): 11 s on 16 vCPUs (Intel Xeon).", "Together these used 8.2 vCPU-minutes.", "Of these, the runs added for a study of the band edges with spin–orbit coupling (methods run: r²SCAN, r²SCAN+SOC) used 4.7 vCPU-minutes.", "A calculation may also rest on runs that weren't added for it."]}}